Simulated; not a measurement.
{"formula": "Po", "space_group": "R-3m", "property": "orbital make-up of the electronic states", "method": {"name": "r²SCAN+rVV10, with Löwdin's projections of the states", "program": "our DFT code", "known_error": "In our tests on 61 crystals, our DFT code and VASP agreed within 0.05 eV on a centre and 1 point on a share nine times in ten, but another choice of orbitals often changes a share by 10 to 60% of itself, and typically moves a centre by 0.1 eV, or by 0.3 for an early metal's d and 0.7 for a metal's p."}, "notes": ["Our DFT code projects the states on free atoms' orbitals, made orthogonal by Löwdin's method, and our own script averages over energy, so counts and shares are approximate.", "A shell's centre is the mean energy of the middle 80% of its filled states, over all its element's atoms, and its marks are the means around their 10% and 90% points. Its count includes its share of the bonds, so a formally empty shell has one too.", "Energies are from the Fermi level, and states are counted down to −17 eV. A shell may have gaps between its marks, so its centre is a mean and needn't be a level. Weight in a distant band can pull a mark far out, and the centre too.", "Densities of states are of both spins, and are converged to about 5%, except beside narrow peaks and in dips. Those at the Fermi level are averaged over about 0.1 eV, so beside a steep edge they take in its tail.", "The rest of the states lies in shells that aren't named, such as most elements' outer s, or in no orbital, as between the atoms.", "These states are calculated without spin–orbit coupling, which would split Po 6p.", "The remaining notes are on the crystal's structure and ground state.", "A real form can lie above another if it is made at high pressure or temperature. DFT can also misrank two forms, as r²SCAN puts rutile above anatase, and hcp Co above bcc."], "caution": "The crystal's structure or ground state is in some doubt; see the notes after the results.", "structure": {"cell": {"a": 4.719, "c": 5.668}, "sites": [["Po", "3a", 0, 0, 0]], "relaxed_in": "r²SCAN+rVV10", "starting_structure": "a measured one from the Crystallography Open Database"}, "values": {"filled_shells": {"Po 6p": {"electrons_per_atom": 4.0, "centre_eV": -3.1, "lower_mark_eV": -5.7, "upper_mark_eV": -0.7}}, "states_at_the_fermi_level_per_eV_per_atom": 0.56, "mean_states_per_eV_per_atom_in_ranges_from_the_fermi_level": {"−1.5 to 0 eV": 0.57, "−0.3 to 0 eV": 0.56, "0 to 0.3 eV": 0.56, "0 to 1.5 eV": 0.61}, "shares_at_the_fermi_level_percent": {"Po 6p": 95, "the rest": 5}, "states_at_the_fermi_level_per_eV_per_atom_of_its_element": {"Po 6p": 0.53}}, "ground_state": {"method": "r²SCAN+rVV10", "program": "our DFT code", "energy_above_hull_meV_per_atom": 24, "magnetic_order": "none"}, "notes_on_the_results": {"notes": ["Within 1.5 eV of the Fermi level the density of states, per eV and atom and averaged over about 0.1 eV, is highest (0.70) at +1.40 eV. Within 1.5 eV of the Fermi level it is lowest (0.55) at −0.20 eV.", "The remaining notes are on the crystal's structure and ground state.", "The crystal's relaxation moved far from the starting structure.", "Its cell's c ends 15% longer than in the measured structure from which it began, which is beyond the usual error.", "The crystal's structure is within 0.1 Å of space group Pm-3m.", "The crystal lies 24 meV per atom above another structure of this formula, one built by analogy with a form of Te, in space group P3_221."]}, "run_times": {"this_property": ["Our DFT code, r²SCAN+rVV10 single point with density of states (1 atom, 11×11×11 k-mesh, 20×20×20 k-mesh for the density of states): 11 s on 4 vCPUs (AMD EPYC)."]}}